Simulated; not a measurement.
{"formula": "TmMn6Ge6", "space_group": "P6/mmm", "property": "plasma frequency and Fermi velocity", "method": {"name": "r²SCAN", "program": "Our DFT code and BoltzTraP2 26.3.1", "known_error": "In our tests on 28 metals, its plasma frequencies missed the measured ones by 13% in the median and were mostly too high, most of all in the magnets Fe and FeSn, at 1.7 and 2.6 times the measured."}, "notes": ["BoltzTraP2 interpolated the bands from 325 irreducible k-points. The sums over the Fermi surface are at 300 K, without spin–orbit coupling. The plasma frequency is Drude's, unscreened. All electrons are taken to have one mean free path λ, which isn't calculated. Correlations that make electrons heavier are left out.", "These are the figures of the magnetic order that is given, and can change much with that order.", "The remaining notes are on the crystal's structure and ground state.", "Tm is calculated as trivalent, with its 4f electrons held in the core, so their moment and levels are left out. Its PAW file is pslibrary's, regenerated with an added f projector that was set by agreement with VASP.", "r²SCAN can give a metal moments that are too large, or that the real one lacks, and can choose the wrong order."], "structure": {"cell": {"a": 5.162, "c": 8.12}, "sites": [["Tm", "1a", 0, 0, 0], ["Mn", "6i", 0.5, 0, 0.2509], ["Ge", "2c", "1/3", "2/3", 0], ["Ge", "2d", "1/3", "2/3", 0.5], ["Ge", "2e", 0, 0, 0.3433]], "relaxed_in": "r²SCAN", "starting_structure": "a measured one from the Crystallography Open Database"}, "values": {"plasma_frequency_eV": 2.06, "rms_fermi_velocity_1e5_m_per_s": 3.25, "resistivity_times_mean_free_path_1e-16_ohm_m2": 39.4, "lowest_plasma_frequency_eV": 1.25, "highest_plasma_frequency_eV": 2.36, "resistivity_times_mean_free_path_along_best_axis_1e-16_ohm_m2": 30.5, "resistivity_times_mean_free_path_along_worst_axis_1e-16_ohm_m2": 94.0}, "ground_state": {"method": "r²SCAN", "program": "our DFT code", "energy_above_hull_meV_per_atom": 11, "magnetic_order_without_4f_moments": "antiferromagnetic"}, "notes_on_the_results": {"notes": ["The plasma frequency is 2.36 eV in the ab plane and 1.25 along c, with a root mean square of 2.06. On their own k-mesh, these sums have 0.22 states per eV and atom at the Fermi level.", "The resistivity times λ is 30.5 × 10⁻¹⁶ Ω m² in the ab plane and 94.0 along c, with a harmonic mean of 39.4."]}, "run_times": {"this_property": ["Our DFT code, r²SCAN single point with band energies, 7 runs (26 atoms, 300 k-points, spin-polarised): from 37 s (bands at 24 k-points) to 7.1 min (bands at 320 k-points) on 16 vCPUs (AMD EPYC), summing to 17 min.", "BoltzTraP2, band interpolation and Boltzmann transport, 4 runs (26 atoms): from 4 s (18 bands, 24 irreducible k-points) to 6 s (18 bands, 325 irreducible k-points) on 4 vCPUs (AMD EPYC), summing to 19 s.", "Together these used 4.6 vCPU-hours."]}}